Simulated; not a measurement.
{"series": "Adatoms on W(110) with Ti in a quarter of its top layer", "what_changes": "the adatom", "about": "These values are gathered from the members' own records, and the series may have further members that aren't given here. A pair of members is compared in the methods that have both. The methods disagree on it if two put it in opposite orders, each by more than any stated margin, and it's otherwise too close to tell if one is within that margin. Signs are counted likewise. A percentage is null where the mean size is within the margin. Agreement between methods doesn't show that they're right.", "quantities": [{"quantity": "barrier for hopping, in the easiest direction, in eV", "methods_and_checks": ["Plane-wave PAW in the DFT code. Sites and paths were searched on a learned potential that was corrected to each member's first method, and were converged in every semilocal one, while any hybrid's values are single points. A barrier for hopping is the highest saddle on the lowest route that was found from the adatom's lowest site to a copy of it, less that site's energy. On flat faces, mostly of metals, r²SCAN+rVV10's barriers have a median error of 26% against 87 measurements, which misses our mark of 20%. No strained, capped, alloyed or partly covered metal was among them."], "members": [{"member": "Cu", "r²SCAN+rVV10": 0.54, "PBEsol": 0.526, "RPBE": 0.454}, {"member": "Mo", "r²SCAN+rVV10": 1.399, "PBEsol": 1.372, "RPBE": 1.354}, {"member": "Ru", "r²SCAN+rVV10": 1.126, "PBEsol": 1.118, "RPBE": 1.092}, {"member": "W", "r²SCAN+rVV10": 1.617, "PBEsol": 1.573, "RPBE": 1.561}], "agreement": {"margin": 0.02, "all methods": {"on_each_member's_sign": {"agree": 4, "disagree": 0}, "on_each_pair's_order": {"agree": 6, "disagree": 0}}, "PBEsol against r²SCAN+rVV10": {"on_each_member's_sign": {"agree": 4, "disagree": 0}, "on_each_pair's_order": {"agree": 6, "disagree": 0}, "mean_difference": -0.0232, "mean_absolute_difference_as_percent_of_the_mean_size": 2.0, "mean_absolute_difference_in_changes_between_members_as_percent_of_their_mean_size": 3.5}, "RPBE against r²SCAN+rVV10": {"on_each_member's_sign": {"agree": 4, "disagree": 0}, "on_each_pair's_order": {"agree": 6, "disagree": 0}, "mean_difference": -0.0552, "mean_absolute_difference_as_percent_of_the_mean_size": 4.7, "mean_absolute_difference_in_changes_between_members_as_percent_of_their_mean_size": 4.8}}}, {"quantity": "adsorption energy, in eV", "methods_and_checks": ["Plane-wave PAW in the DFT code. Sites and paths were searched on a learned potential that was corrected to each member's first method, and were converged in every semilocal one, while any hybrid's values are single points. An adsorption energy is from the clean slab and the free atom, and is negative where the atom binds. Against 26 measured adsorption energies of metal atoms, nearly all on metals, r²SCAN+rVV10's median error is 26% (0.53 eV; always guessing the measured median gives 15%), and it binds too strongly in 21. That misses our mark of 10%."], "members": [{"member": "Cu", "r²SCAN+rVV10": -4.012, "PBEsol": -3.95, "RPBE": -3.166}, {"member": "Mo", "r²SCAN+rVV10": -5.251, "PBEsol": -6.226, "RPBE": -5.077}, {"member": "Ru", "r²SCAN+rVV10": -6.785, "PBEsol": -7.68, "RPBE": -6.306}, {"member": "W", "r²SCAN+rVV10": -6.904, "PBEsol": -7.643, "RPBE": -6.463}], "agreement": {"margin": 0.02, "all methods": {"on_each_member's_sign": {"agree": 4, "disagree": 0}, "on_each_pair's_order": {"agree": 5, "disagree": 1}}, "PBEsol against r²SCAN+rVV10": {"on_each_member's_sign": {"agree": 4, "disagree": 0}, "on_each_pair's_order": {"agree": 5, "disagree": 1}, "mean_difference": -0.637, "mean_absolute_difference_as_percent_of_the_mean_size": 11.6, "mean_absolute_difference_in_changes_between_members_as_percent_of_their_mean_size": 32.0}, "RPBE against r²SCAN+rVV10": {"on_each_member's_sign": {"agree": 4, "disagree": 0}, "on_each_pair's_order": {"agree": 6, "disagree": 0}, "mean_difference": 0.485, "mean_absolute_difference_as_percent_of_the_mean_size": 8.5, "mean_absolute_difference_in_changes_between_members_as_percent_of_their_mean_size": 20.1}}}]}